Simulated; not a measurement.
{"formula": "KBiSnBr6", "space_group": "P4_2nm", "property": "electric field gradients and quadrupole couplings", "method": {"name": "r²SCAN+rVV10", "program": "dft", "known_error": "In our tests on 74 crystals, 83 quadrupole couplings of various elements lay typically 10% from the measured ones, and within 25% four times in five, though small ones can be far off."}, "notes": ["The gradients are for atoms at rest. Vzz is the tensor's principal value of largest size. A coupling is the size of eQVzz/h, for the isotope's tabulated quadrupole moment Q (Stone, IAEA, INDC(NDS)-0833, 2021, and for Bi arXiv:2503.19488). A site's number counts its element's sites in the structure's order. The gradients are calculated with harder PAW data than usual, which can change the gradients at elements other than Bi by about a tenth.", "Spin–orbit coupling is left out, which can move the gradients at and beside Bi and Sn. In our tests it moved some heavy elements' by next to nothing, and Bi's in Bi₂Se₃ by over half.", "The remaining notes are on the crystal's structure and ground state.", "Without spin–orbit coupling, the gap in r²SCAN+rVV10 of a compound of Pb, Bi or Po can be far wider than the real one, as it is in PbTe and Bi₂Te₃.", "With spin–orbit coupling a gap in r²SCAN+rVV10 is usually too narrow, so it needn't be nearer the real one than the gap without."], "caution": "Some of these results are doubtful; see the notes after them.", "structure": {"cell": {"a": 7.101, "c": 13.308}, "sites": [["K", "2a", 0, 0, 0], ["Bi", "2a", 0, 0, 0.3334], ["Sn", "2a", 0, 0, 0.6685], ["Br", "4c", 0.1856, 0.1856, 0.4993], ["Br", "4c", 0.2053, 0.2053, 0.184], ["Br", "4c", 0.2158, 0.2158, 0.8235]], "relaxed_in": "r²SCAN+rVV10", "starting_structure": "a calculated one from the Alexandria database"}, "values": {"sites": {"K": {"Vzz_1e21_V_per_m2": 0.079, "asymmetry": 0.63, "isotope": "39K", "quadrupole_coupling_size_MHz": 0.115, "highest_NQR_line_MHz": 0.061}, "Bi": {"Vzz_1e21_V_per_m2": 4.77, "asymmetry": 0.91, "Vzz_axis": "at right angles to c", "isotope": "209Bi", "quadrupole_coupling_size_MHz": 48.7, "highest_NQR_line_MHz": 7.55}, "Sn": {"Vzz_1e21_V_per_m2": -2.24, "asymmetry": 0.76}, "Br1": {"Vzz_1e21_V_per_m2": -18.9, "asymmetry": 0.78, "isotope": "79Br", "quadrupole_coupling_size_MHz": 141, "highest_NQR_line_MHz": 77.3}, "Br2": {"Vzz_1e21_V_per_m2": 29.4, "asymmetry": 0.44, "isotope": "79Br", "quadrupole_coupling_size_MHz": 220, "highest_NQR_line_MHz": 113}, "Br3": {"Vzz_1e21_V_per_m2": 28.4, "asymmetry": 0.41, "isotope": "79Br", "quadrupole_coupling_size_MHz": 212, "highest_NQR_line_MHz": 109}}}, "ground_state": {"method": "r²SCAN+rVV10", "program": "dft", "energy_above_hull_meV_per_atom": 62, "magnetic_order": "none"}, "notes_on_the_results": {"notes": ["By Löwdin's projections, Bi's p orbital along the axis of Vzz holds 0.65 electrons, and the two across it 0.67 each on average. These counts move charge from anions to cations, so they compare only between sites with like neighbours, and to about 0.03 electron. In our tests an imbalance of under 0.2 electron followed the gradient poorly.", "Where the asymmetry is near 1, Vzz's sign and axis say little."]}, "run_times": {"this_property": ["r²SCAN+rVV10 single point with electric field gradients (18 atoms, 64 k-points, 800 eV cutoff): 5.0 min on 4 vCPUs (Intel Xeon).", "r²SCAN+rVV10 single point (18 atoms, 64 k-points): 97 s on 4 vCPUs (Intel Xeon).", "Together these used 26 vCPU-minutes."]}}